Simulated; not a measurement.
{"formula": "W", "space_group": "Pm-3n", "property": "dilute substitutional solute", "of": {"solute": "La"}, "method": {"name": "r²SCAN supercell, relaxed in a fixed cell and corrected for its strain", "program": "dft", "known_error": "In pure non-magnetic metals, plain r²SCAN missed 22 measured heats of solution by 0.13 eV on average and up to 0.5, 32 changes of volume by 0.6 Å³ and up to 3.8, with transition metals' the worst, and 18 bindings with a vacancy by 0.07 eV and up to 0.2, and all three heats at saturation were 0.3 to 0.7 eV too high."}, "notes": ["One atom of La took the place of one of W in a supercell of 64 atoms that repeats every 10.1 Å, and the atoms were relaxed in the fixed cell. Each of two unlike sites was calculated.", "No site between the atoms was calculated. Each relaxation kept its starting symmetry, so a lower form with less would have been missed. Zero-point motion and the entropy of vibrations are left out.", "An element's sites are numbered in the order in which the structure lists them.", "The values leave out spin–orbit coupling.", "The remaining notes are on the crystal's structure and ground state.", "A real form can lie above another if it is made at high pressure or temperature. DFT can also misrank two forms, as r²SCAN puts rutile above anatase, and hcp Co above bcc."], "caution": "Some of these results are doubtful; see the notes after them.", "values": {"replaces": "W", "site": ["W", "6c", 0.25, 0, 0.5], "heat_of_solution_from_its_element_eV": 4.97, "the_same_with_the_replaced_atom_put_in_its_reference_form_eV": 4.86, "heat_of_solution_at_saturation_eV": null, "change_of_volume_Å3_per_solute_atom": 9.9, "strongest_binding_with_a_neighbouring_vacancy_eV": 3.71}, "structure": {"cell": {"a": 5.054}, "sites": [["W", "2a", 0, 0, 0], ["W", "6c", 0.25, 0, 0.5]], "relaxed_in": "r²SCAN", "starting_structure": "a calculated one from the Open Quantum Materials Database"}, "ground_state": {"method": "r²SCAN", "program": "dft", "energy_above_hull_meV_per_atom": 111, "magnetic_order": "none"}, "notes_on_the_results": {"notes": ["Its heat of solution on W2 is 4.86 eV, counted from double hcp La (space group P6_3/mmc). It would be 5.72 eV on W1. None of the compounds of La that were calculated would form first, so the heat at saturation is the same. The higher that is, the less dissolves. The heats in these notes put the replaced atom in its element's reference form, which by this method lies 110 meV per atom below the host. That lowers them by as much, or by more where a compound sets one. The heat at saturation isn't settled for this form of the host, and is only for information.", "Relaxing moves the nearest atoms: 6 W by 0.07 Å outwards on average. By the cell's stress and the host's bulk modulus, each atom of La would swell the crystal by 9.9 Å³, or 61% of a mean atom's volume. For the fixed cell's strain, 0.06 eV has been taken off its energy there. For so large a misfit, larger cells changed the heats by up to 0.2 eV in our tests. No moment was put on the solute.", "Its binding energy with a vacancy of W2 at 2.53 Å is 3.71 eV, so they attract. There the La, which is on W2, moves 1.26 Å towards the empty site, which is 50% of the way. That is counted from the solute and the vacancy in cells of their own, with every cell corrected for its strain. A lone vacancy takes 3.74 eV on W2 and 4.17 eV on W1.", "With a vacancy of W1 at 2.83 Å, the La moves over half way into the empty site, and the cell lies 2.12 eV under the two apart. That can part into other defects than those two, so it isn't counted as a binding, though it may be bound.", "The remaining notes are on the crystal's structure and ground state.", "The crystal lies 111 meV per atom above another structure of this formula, a measured one (COD 9006486) in space group Im-3m."]}, "run_times": {"this_property": ["Choice of a supercell: 2 s on 16 vCPUs (AMD EPYC).", "r²SCAN single point, 3 runs (8 atoms, 1,024 k-points): 7 to 11 s each on 4 vCPUs (AMD EPYC), summing to 27 s.", "r²SCAN single point, 12 runs: from 30 s (64 atoms, 3×3×3 k-mesh, spin-polarised) to 4.4 min (63 atoms, 128 k-points) on 16 vCPUs, summing to 23 min.", "r²SCAN relaxation in a fixed cell, 12 runs (3×3×3 k-mesh): from 22 s (64 atoms, 4 steps) to 3.6 min (63 atoms, 11 steps) on 16 vCPUs, summing to 15 min.", "Together these used 10 vCPU-hours.", "Its runs, timed or not, include those on the perfect crystal, but not any shared ones behind its elements' energies and its competing phases."]}}